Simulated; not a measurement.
{"formula": "Ca2Ni7P4", "space_group": "Pmn2_1", "property": "optical response and colour of a metal", "method": {"name": "r²SCAN", "program": "dft", "known_error": "In our tests on 21 metals, its reflectance near 633 nm missed the measured one by 4 percentage points in the median, but by 19 to 28 in copper, TiN and AuAl₂, and in an earlier test by 38 in VN."}, "notes": ["The spectrum is that of independent particles, without local fields or spin–orbit coupling. The free electrons' damping isn't calculated, but taken as 0.1 eV. The transitions between bands are smeared by 0.1 eV, and their lifetimes, which would smooth peaks and dips, are left out.", "A reflectance is a flat surface's at normal incidence, and the colour is that of its mirror reflection in daylight. They and ε are means over polarisations. The film is free-standing and has that mean ε, and the sunlight is AM1.5G. The sphere is far smaller than the wavelength, and a value for a range is a mean over photon energy.", "The lowest plasmon is taken as the first energy at which ε₁ rises through zero with an ε₂ under 2, or under 5 if that zero is sharp. The strongest peak of energy loss can lie far higher. Over 8 eV ε₁ often grazes zero, so the plasmon can be many eV wide, and another zero could have counted. Its energy hasn't been tested against measurement."], "values": {"unscreened_plasma_energy_of_free_electrons_eV": 1.97, "least_unscreened_plasma_energy_over_polarisations_eV": 1.34, "polarisation_of_plasmon_and_onset": "along a", "lowest_plasmon_eV": 17.93, "interband_onset_eV": null, "reflectance_percent": {"450 nm": 39, "550 nm": 50, "633 nm": 54, "650 nm": 55}, "permittivity_at_633_nm": {"ε1": -2.9, "ε2": 16}, "interband_ε2": {"0.5 eV": 76, "0.75 eV": 47, "1 eV": 32, "1.25 eV": 26, "1.5 eV": 22, "2 eV": 15, "3 eV": 8.8, "5 eV": 6.3}, "plasmonic_quality_−ε1/ε2_at_633_nm": 0.19, "colour_CIELAB": {"L*": 76, "a*": 0, "b*": 11, "C*": 11}, "sunlight_absorbed_by_an_opaque_piece_percent": 45, "daylight_through_a_10_nm_film_percent": 34, "width_of_hyperbolic_range_eV": 0.0, "absorption_of_a_small_sphere_in_water_um2_per_um3": {"400 to 700 nm": 23, "700 to 1350 nm": 6.0}, "mean_interband_ε2_from_800_to_2500_nm": 37}, "structure": {"cell": {"a": 3.667, "b": 9.126, "c": 10.292}, "sites": [["Ca", "2a", 0, 0.0607, 0], ["Ca", "2a", 0, 0.4379, 0.2154], ["Ni", "2a", 0, 0.0602, 0.6939], ["Ni", "2a", 0, 0.0945, 0.2995], ["Ni", "2a", 0, 0.3042, 0.7939], ["Ni", "2a", 0, 0.4154, 0.52], ["Ni", "2a", 0, 0.6843, 0.4799], ["Ni", "2a", 0, 0.7285, 0.8865], ["Ni", "2a", 0, 0.7474, 0.1207], ["P", "2a", 0, 0.1812, 0.5028], ["P", "2a", 0, 0.4784, 0.9346], ["P", "2a", 0, 0.8134, 0.6834], ["P", "2a", 0, 0.8429, 0.3101]], "relaxed_in": "r²SCAN", "starting_structure": "a measured one from the Crystallography Open Database"}, "ground_state": {"method": "r²SCAN", "program": "dft", "energy_above_hull_meV_per_atom": 0, "magnetic_order": "none"}, "notes_on_the_results": {"notes": ["The DFT code found the electrons' ground state again for the spectrum, with its own PAW datasets, at the structure that an earlier build had relaxed. The spectrum's ε₁ includes, at each photon energy, the part from the empty bands above those that are summed, and from the atoms' cores where their datasets allow that.", "The free electrons' plasma energy is 1.97 eV (2.7 along a, 1.6 along b and 1.3 along c). The plasmon is given for light polarised along a, where the crystal conducts best. That polarisation's ε₁ first rises through zero at 1.34 eV, but with an ε₂ of 19 that is too damped to count as a plasmon. The lowest zero that is sharp, or has little loss, is the plasmon at 17.93 eV.", "For light polarised along a, the ε₂ of the transitions between bands is already over 1 at 0.3 eV, the lowest energy that is looked at, so no onset is given. A clear window, in which it stays under 1 just above the plasmon, is looked for only where the plasmon lies under 5 eV.", "At 633 nm, by axis, ε is 1.4 + 17i along a, −4.6 + 16i along b and −5.5 + 13i along c. Depending on the polarisation, it reflects 50% along a, 57% along b and 57% along c, a contrast of 7 points.", "The absorption of a small sphere of it in water has no strong, clear peak between 0.5 and 5 eV, but rises to 50 μm² per μm³ by 5 eV. The sphere's plasmon needs ε₁ near −3.5 and a small ε₂.", "From 1.35 eV to 2.05 eV, ε₁ is negative for one polarisation and positive for another, and that is the widest of several such stretches. But to count as hyperbolic it has to be larger in size than ε₂ in both, and no such range is 0.05 eV wide. Within that stretch it comes nearest at 1.52 eV, where ε is 2.3 + 18i along a, −4.1 + 24i along b and −8.8 + 23i along c."]}, "run_times": {"this_property": ["r²SCAN single point with independent-particle optics (26 atoms, 192 k-points, 200 empty bands, k·p interpolation between 96 of the k-points): 6.2 min on 16 vCPUs (Intel Xeon)."]}}